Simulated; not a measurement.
{"formula": "YTe2Se", "space_group": "Cmcm", "property": "band gap", "method": {"name": "HSE06, without phonons or spin–orbit coupling, but for the values that name the coupling", "program": "dft", "known_error": "In our tests HSE06 closed several narrow gaps, of up to 0.3 eV, and an optical one of 0.75 eV. A zero can also be false where the real crystal has a lower symmetry."}, "notes": ["The calculation keeps the crystal's symmetry, so it could miss a gap that needs orbitals or charges to order, or atoms to pair."], "structure": {"cell": {"a": 4.181, "b": 24.848, "c": 4.287}, "sites": [["Y", "4c", 0, 0.1787, 0.25], ["Te", "4c", 0, 0.5752, 0.25], ["Te", "4c", 0, 0.9248, 0.25], ["Se", "4c", 0, 0.2942, 0.25]], "relaxed_in": "r²SCAN+rVV10", "starting_structure": "a calculated one from the Alexandria database"}, "values": {"band_gap_eV": 0.0, "band_gap_with_spin_orbit_eV": 0.0}, "ground_state": {"method": "r²SCAN+rVV10", "program": "dft", "energy_above_hull_meV_per_atom": 28, "band_gap_eV": 0.0, "band_gap_with_spin_orbit_eV": 0.0, "magnetic_order": "none"}, "notes_on_the_results": {"notes": ["When HSE06 is made self-consistent with spin–orbit coupling, there is still no gap."]}, "run_times": {"this_property": ["HSE06 single point with band energies (8 atoms, 100 k-points, bands at 10 k-points): 40 s on 16 vCPUs (AMD EPYC).", "r²SCAN+SOC single point with band energies (8 atoms, 120 k-points, with a search for the band edges over many further k-points): 25 s on 16 vCPUs (AMD EPYC).", "HSE06+SOC single point with band energies (8 atoms, 100 k-points, bands at 2 k-points): 2.6 min on 32 vCPUs (AMD EPYC).", "r²SCAN single point, 2 runs (8 atoms): 6 s (60 k-points) and 20 s (480 k-points) on 4 vCPUs (AMD EPYC).", "r²SCAN single point with band energies (8 atoms, 200 k-points, bands at 179 k-points): 15 s on 16 vCPUs (AMD EPYC).", "Together these used 1.8 vCPU-hours."]}}